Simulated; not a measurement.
{"material": "amorphous SiO₂/largely crystalline HfO₂ with an oxide layer of 75% Ca and 25% Mg", "family": "dipole layers between amorphous silica and largely crystalline hafnia", "design": {"dopant": "Ca", "codopant": "Mg", "share": 25}, "added_cations_1e14_per_cm2": {"Ca": 5.44, "Mg": 1.81}, "method": "Learned potentials made this structure. NEP89 quenched the two films, and PET-MAD relaxed them, and then, with every mass set to 25 u, melted the middle of the stack at 5000 K, held it at 3200 K for 4.5 ps, cooled it to 1400 K in 9 ps and then to 100 K, and relaxed it. r²SCAN at 500 eV (PAW, Γ point, dipole correction) then relaxed it for up to 12 steps, towards 0.12 eV/Å. Atoms tagged 0 stayed where the potentials put them, and those tagged 2 moved as one body. The undoped stacks' and crystalline oxides' values were calculated beforehand in the DFT code, with the same PAW files. A threshold shift is the vacuum step of a blank, which is the same stack with a layer of HfO₂, less this stack's.", "check_against_measurements": "This method missed its check: for six elements, differences between mean shifts were 0.32 V off, where 0.25 was allowed and predicting no change gives 0.44. That supports a large change's direction, and not its size. The other quantities are unchecked. No measured shift was compared for Ca.", "limits": "There is no silicon channel, gate metal or fixed charge, and the layer was put at the interface by hand. The potentials have no explicit long-range electrostatics. PET-MAD's energies favour large dipoles more than r²SCAN's do, so it probably exaggerates differences between layers. The slab's free faces can set its gap. The melt's height is fixed by an assumed volume for each oxide, which the added thickness mostly repeats.", "note": "This is one small glass. Its step scatters from glass to glass by 0.6 to 1.2 V, depending on the layer, so only the mean of many is a prediction. A state's shares are as the DFT code divides it among the atoms, and another division would give other shares.", "zero_of_the_shifts": "The blank only adds HfO₂ to HfO₂, which should shift nothing, yet its vacuum step lies 0.26 ± 0.05 V from that of the stack with no layer, for an unknown cause. So the zero of these shifts is unsure by about that much, and those from the blank were mostly more negative than the measured ones.", "threshold_shift_of_all_cells_V": {"mean": -0.756, "standard_error": 0.079, "cells": 127, "mean_from_the_stack_with_no_layer": -0.495}, "r2SCAN": {"vacuum_step_hafnia_less_silica_eV": -1.65, "slab_gap_eV": 4.243, "highest_filled_state_shares": {"O": 0.96, "Si": 0.03, "Hf": 0.0, "Ca": 0.0, "Mg": 0.01}, "lowest_empty_state_shares": {"O": 0.42, "Si": 0.0, "Hf": 0.56, "Ca": 0.01, "Mg": 0.01}, "threshold_shift_V": 0.032, "largest_force_left_eV_per_angstrom": 0.098, "dopants": {"Ca": {"effective_coordination_number": 5.0, "oxygen_bond_angstrom": 2.347, "share_of_its_oxygens_on_Si": 0.67, "share_of_its_oxygens_on_Hf": 0.67}, "Mg": {"effective_coordination_number": 3.39, "oxygen_bond_angstrom": 1.925, "share_of_its_oxygens_on_Si": 0.57, "share_of_its_oxygens_on_Hf": 0.57}}, "Si_O_Si_bridges": 36, "oxygens_on_one_Si": 24, "O_O_bonds": 0}, "structure_from_the_learned_potentials": {"cell_angstrom": [10.5, 10.5, 29.0], "elements": "O O O O O O Si Si O Si Si O Si Si O O O Si O O O O O Si O Si O O O O O O Si O O Si Si Si O Si O O O O Si O O O Si O O Si Si Si O Si O O O Si O Si O O O Si O O O Si O O O Hf O Hf O O Hf O O O O O Hf Hf O O O O O O Hf O Hf O O O O Hf O O O O O O Hf Hf Hf Hf O O Hf O O O Hf Hf O O O Hf O O O Hf Hf Hf O Hf O O O Hf Hf O O Hf O O O O O Hf O Ca Ca O Ca Ca O O O O Ca O Mg Ca O Mg", "tags": "0100101101011100000011111000011001011101100101010000111000100011111111112112211222121222121121121111222111121211222221222121222221211211121121111111111111111111", "positions_angstrom": [[6.141, 8.973, 7.591], [0.527, 3.541, 12.5], [9.391, 1.949, 9.351], [10.166, 5.298, 6.545], [1.044, 7.847, 10.193], [6.963, 2.756, 8.703], [8.299, 3.194, 9.503], [2.301, 1.016, 12.392], [1.742, 6.793, 5.773], [5.018, 8.47, 10.343], [8.683, 5.002, 7.151], [6.015, 1.48, 12.211], [8.149, 4.656, 15.002], [1.994, 6.926, 16.884], [5.403, 3.307, 6.746], [3.148, 7.397, 7.95], [1.824, 9.548, 8.274], [3.17, 6.574, 6.545], [3.683, 3.306, 8.723], [4.172, 9.455, 9.34], [6.257, 7.664, 9.623], [3.083, 10.139, 12.605], [2.714, 2.027, 13.635], [3.326, 3.151, 10.307], [4.19, 6.969, 10.574], [0.199, 6.823, 6.295], [8.494, 9.266, 6.867], [4.538, 7.1, 5.816], [6.724, 8.22, 5.296], [7.631, 5.835, 13.884], [0.689, 0.738, 12.584], [7.877, 6.436, 6.93], [0.592, 8.653, 8.861], [2.756, 1.756, 10.962], [10.077, 9.801, 9.344], [9.021, 0.424, 9.786], [0.05, 7.392, 11.417], [5.56, 10.328, 16.213], [7.638, 0.006, 9.105], [8.277, 10.125, 14.951], [5.29, 8.939, 11.815], [3.407, 5.007, 6.796], [8.854, 4.558, 8.724], [0.055, 5.788, 11.401], [5.357, 8.448, 6.234], [9.144, 8.14, 11.324], [4.016, 9.436, 6.576], [4.76, 3.49, 11.039], [8.147, 7.855, 6.085], [7.968, 3.675, 6.465], [6.979, 1.038, 6.758], [7.304, 10.127, 7.578], [6.332, 5.579, 12.894], [5.576, 6.23, 9.987], [5.945, 8.763, 16.483], [4.506, 4.257, 7.712], [0.11, 7.644, 7.697], [5.345, 5.358, 8.626], [9.133, 0.672, 14.064], [3.329, 9.028, 8.024], [9.567, 7.525, 5.317], [6.842, 2.643, 7.093], [7.635, 3.304, 10.995], [5.045, 6.271, 13.564], [2.501, 7.64, 18.298], [6.196, 2.956, 11.746], [2.207, 4.284, 10.607], [3.156, 6.696, 15.84], [6.451, 5.732, 11.276], [1.276, 4.803, 11.855], [8.752, 0.448, 11.349], [6.874, 0.342, 15.381], [10.382, 3.626, 23.703], [9.617, 9.715, 12.542], [10.402, 5.24, 20.086], [10.38, 10.317, 22.177], [5.13, 9.198, 21.89], [6.777, 5.21, 20.024], [5.183, 6.647, 19.639], [5.13, 6.476, 21.691], [5.131, 3.947, 21.881], [6.878, 3.627, 23.7], [2.352, 2.217, 17.811], [8.63, 9.202, 21.884], [5.305, 1.384, 19.526], [6.88, 5.065, 22.171], [10.383, 6.433, 23.642], [10.378, 1.183, 23.654], [10.314, 2.323, 18.973], [1.629, 9.197, 21.886], [1.475, 5.514, 17.665], [3.361, 5.548, 20.004], [1.629, 7.724, 23.274], [3.435, 0.372, 19.869], [2.712, 1.843, 15.78], [8.631, 3.952, 21.888], [9.333, 9.478, 15.973], [0.601, 8.099, 12.828], [9.481, 5.3, 15.626], [6.876, 9.057, 18.473], [5.138, 1.226, 21.693], [8.63, 6.479, 21.688], [3.377, 8.873, 23.704], [6.842, 0.025, 20.078], [10.434, 7.706, 19.356], [8.548, 10.337, 18.192], [6.727, 4.182, 18.157], [1.63, 2.478, 23.279], [8.674, 6.469, 19.478], [5.13, 7.726, 23.277], [0.687, 7.769, 16.446], [7.264, 2.381, 18.965], [10.382, 5.063, 22.171], [3.381, 6.43, 23.646], [1.635, 6.474, 21.688], [10.378, 8.874, 23.701], [3.38, 10.311, 22.176], [10.158, 9.058, 17.803], [6.879, 6.433, 23.645], [6.88, 8.875, 23.703], [8.631, 1.231, 21.693], [1.472, 1.161, 19.323], [1.632, 3.945, 21.884], [8.562, 4.931, 18.223], [3.381, 3.624, 23.701], [3.381, 5.063, 22.171], [8.629, 7.729, 23.273], [5.132, 2.479, 23.275], [3.383, 1.182, 23.646], [8.759, 1.225, 19.591], [1.626, 1.224, 21.696], [7.019, 7.676, 19.919], [4.156, 0.27, 15.568], [6.88, 10.317, 22.178], [10.263, 2.35, 13.832], [10.404, 10.472, 20.08], [2.252, 5.574, 12.866], [8.631, 2.479, 23.28], [4.941, 3.154, 18.871], [0.744, 2.419, 15.534], [6.885, 1.184, 23.653], [5.305, 5.697, 17.879], [6.923, 4.474, 16.083], [1.465, 6.391, 19.626], [5.528, 0.354, 17.776], [3.783, 4.163, 13.659], [3.417, 4.281, 17.815], [4.906, 8.478, 18.953], [5.424, 6.631, 15.81], [9.692, 7.325, 14.784], [8.189, 8.941, 13.823], [6.106, 3.956, 13.069], [8.395, 7.775, 17.863], [8.591, 3.283, 14.296], [3.199, 7.648, 12.735], [3.69, 3.451, 15.76], [3.284, 9.405, 18.457], [10.382, 3.917, 17.258], [1.439, 10.17, 17.969], [4.972, 0.052, 12.679]]}, "structure_after_r2SCAN": {"cell_angstrom": [10.5, 10.5, 29.0], "elements": "O O O O O O Si Si O Si Si O Si Si O O O Si O O O O O Si O Si O O O O O O Si O O Si Si Si O Si O O O O Si O O O Si O O Si Si Si O Si O O O Si O Si O O O Si O O O Si O O O Hf O Hf O O Hf O O O O O Hf Hf O O O O O O Hf O Hf O O O O Hf O O O O O O Hf Hf Hf Hf O O Hf O O O Hf Hf O O O Hf O O O Hf Hf Hf O Hf O O O Hf Hf O O Hf O O O O O Hf O Ca Ca O Ca Ca O O O O Ca O Mg Ca O Mg", "tags": "0100101101011100000011111000011001011101100101010000111000100011111111112112211222121222121121121111222111121211222221222121222221211211121121111111111111111111", "positions_angstrom": [[6.141, 8.973, 7.591], [0.827, 3.616, 12.703], [9.391, 1.949, 9.351], [10.166, 5.298, 6.545], [1.112, 7.84, 10.156], [6.963, 2.756, 8.703], [8.318, 3.193, 9.485], [2.54, 1.025, 12.464], [1.742, 6.793, 5.773], [5.103, 8.468, 10.273], [8.683, 5.002, 7.151], [6.206, 1.517, 12.266], [8.495, 4.638, 14.985], [2.432, 6.942, 16.948], [5.403, 3.307, 6.746], [3.148, 7.397, 7.95], [1.824, 9.548, 8.274], [3.17, 6.574, 6.545], [3.683, 3.306, 8.723], [4.172, 9.455, 9.34], [6.324, 7.642, 9.55], [3.318, 10.144, 12.693], [2.968, 2.014, 13.72], [3.48, 3.152, 10.338], [4.288, 6.976, 10.58], [0.199, 6.823, 6.295], [8.494, 9.266, 6.867], [4.538, 7.1, 5.816], [6.724, 8.22, 5.296], [7.92, 5.772, 13.845], [0.92, 0.768, 12.596], [7.877, 6.436, 6.93], [0.592, 8.653, 8.861], [2.965, 1.751, 11.024], [10.077, 9.801, 9.344], [9.026, 0.422, 9.796], [0.214, 7.402, 11.449], [5.952, 10.359, 16.347], [7.638, 0.006, 9.105], [8.613, 10.103, 15.033], [5.468, 8.95, 11.72], [3.407, 5.007, 6.796], [8.854, 4.558, 8.724], [0.261, 5.799, 11.497], [5.357, 8.448, 6.234], [9.292, 8.123, 11.405], [4.016, 9.436, 6.576], [4.944, 3.485, 10.996], [8.147, 7.855, 6.085], [7.968, 3.675, 6.465], [6.979, 1.038, 6.758], [7.304, 10.127, 7.578], [6.576, 5.602, 12.884], [5.659, 6.219, 9.981], [6.35, 8.796, 16.614], [4.506, 4.257, 7.712], [0.11, 7.644, 7.697], [5.345, 5.358, 8.626], [9.458, 0.644, 14.132], [3.329, 9.028, 8.024], [9.567, 7.525, 5.317], [6.842, 2.643, 7.093], [7.747, 3.337, 10.994], [5.348, 6.356, 13.602], [2.957, 7.702, 18.325], [6.338, 2.981, 11.767], [2.408, 4.299, 10.728], [3.586, 6.625, 15.913], [6.582, 5.751, 11.253], [1.506, 4.862, 11.968], [8.85, 0.43, 11.374], [7.238, 0.369, 15.477], [10.885, 3.74, 23.806], [9.819, 9.752, 12.547], [10.9, 5.336, 20.189], [10.883, 10.43, 22.28], [5.634, 9.312, 21.993], [7.282, 5.286, 20.112], [5.674, 6.704, 19.732], [5.633, 6.59, 21.794], [5.634, 4.06, 21.984], [7.381, 3.741, 23.803], [2.798, 2.285, 17.891], [9.133, 9.315, 21.987], [5.796, 1.471, 19.624], [7.383, 5.179, 22.274], [10.886, 6.546, 23.745], [10.881, 1.297, 23.757], [10.787, 2.388, 19.04], [2.132, 9.31, 21.988], [1.914, 5.559, 17.766], [3.853, 5.64, 20.1], [2.132, 7.838, 23.377], [3.917, 0.449, 19.954], [3.056, 1.848, 15.88], [9.134, 4.065, 21.991], [9.695, 9.457, 16.029], [0.83, 8.156, 12.806], [9.858, 5.278, 15.559], [7.349, 9.128, 18.592], [5.641, 1.339, 21.796], [9.133, 6.592, 21.791], [3.88, 8.986, 23.807], [7.344, 0.111, 20.178], [10.918, 7.787, 19.42], [9.053, 10.39, 18.289], [7.21, 4.253, 18.234], [2.133, 2.591, 23.382], [9.16, 6.54, 19.567], [5.633, 7.839, 23.38], [1.128, 7.782, 16.474], [7.748, 2.454, 19.048], [10.886, 5.177, 22.274], [3.884, 6.544, 23.749], [2.138, 6.587, 21.791], [10.882, 8.987, 23.804], [3.883, 10.424, 22.279], [10.612, 9.087, 17.832], [7.383, 6.547, 23.748], [7.384, 8.988, 23.806], [9.134, 1.345, 21.796], [1.94, 1.224, 19.401], [2.135, 4.058, 21.987], [9.041, 5.018, 18.285], [3.885, 3.738, 23.804], [3.884, 5.176, 22.274], [9.132, 7.842, 23.376], [5.635, 2.593, 23.378], [3.886, 1.296, 23.748], [9.25, 1.294, 19.682], [2.129, 1.338, 21.799], [7.506, 7.756, 20.026], [4.491, 0.265, 15.796], [7.384, 10.43, 22.281], [10.592, 2.331, 13.951], [10.895, 10.582, 20.208], [2.482, 5.682, 12.942], [9.134, 2.592, 23.383], [5.415, 3.226, 18.946], [1.066, 2.389, 15.66], [7.388, 1.298, 23.756], [5.797, 5.774, 17.959], [7.336, 4.502, 16.146], [1.949, 6.478, 19.717], [6.018, 0.41, 17.896], [3.994, 4.267, 13.77], [3.895, 4.336, 17.849], [5.365, 8.542, 19.098], [5.853, 6.674, 15.855], [10.101, 7.338, 14.816], [8.47, 8.927, 13.909], [6.256, 3.994, 13.073], [8.858, 7.83, 17.959], [8.873, 3.225, 14.322], [3.458, 7.712, 12.754], [4.051, 3.438, 15.807], [3.755, 9.464, 18.531], [10.809, 3.977, 17.308], [1.881, 10.226, 18.054], [5.217, 0.04, 12.616]]}, "run_times": ["melt and quench of 2 cells with the learned potential PET-MAD, 64 runs (160 atoms): 1,933 to 5,438 s each on 4 vCPUs (AMD EPYC, Intel Xeon).", "r²SCAN relaxation, 127 runs (160 atoms): 93 to 488 s each on 16 vCPUs (AMD EPYC, Intel Xeon).", "HSE06 single point, 4 runs (160 atoms): 426 to 916 s each on 16 vCPUs (AMD EPYC, Intel Xeon)."]}